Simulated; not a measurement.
{"formula": "CaSeO4", "space_group": "I4_1/a", "property": "point defect", "of": {"defect": "F on O's site"}, "method": {"name": "r²SCAN supercell at one k-point, searched from several starting structures in PBEsol, corrected for its size, and set against HSE06's band edges", "program": "VASP 6.6.1, with our DFT code for the band edges and the permittivity, and pydefect 0.10.1 for the correction", "known_error": "Twenty donors' levels were 0.15 eV from measured ones on average, but the seven deeper than 0.1 eV were 0.4 off and the worst 1.4, and localised holes were up to 0.8 eV too deep; formation energies were 0.5 eV off for Schottky and Frenkel pairs, nearly all in halides, and a like calculation of neutral oxygen vacancies was 0.8 eV off."}, "notes": ["Charges from +1 to −1 were calculated, in a supercell of 60 atoms whose images lie 9.9 Å apart. There, at one mean-value k-point, away from Γ, VASP relaxed ten defect structures with PBEsol, and then, with r²SCAN, the best at each charge that the defect held. A relaxation stops, often at its first step in the second functional, once it is predicted to gain under 4 meV more in the first or 8 meV in the second, and that gain is counted. One that runs out of steps may have up to 50 meV left. The size correction (after Kumagai and Oba) uses a static permittivity of 8.7 to 10.1 by axis.", "The remaining notes are on the crystal's structure and ground state.", "The gap in r²SCAN is typically 20 to 30% too narrow, by our tests."], "caution": "Some of these results are doubtful; see the notes after them.", "values": {"host_band_gap_eV": 5.78, "stable_charges": [1, 0, -1], "transition_levels": [{"charges": "+1/0", "above_valence_band_eV": null, "below_conduction_band_eV": null}, {"charges": "0/-1", "above_valence_band_eV": 3.16, "below_conduction_band_eV": 2.62, "kind": "hole localised at the defect"}], "formation_energy_with_fermi_level_at_valence_band_top_eV": {"+1": -0.92, "0": 1.17, "-1": 4.33}, "formation_energy_with_fermi_level_in_mid_gap_eV": 1.17, "growth_for_these_energies": {"chemical_potentials_from_elements_at_0_K_eV": {"F": -2.87, "O": -0.7}, "in_equilibrium_with": ["solid CaSeO₃ from the Materials Project", "solid CaF₂ from the Materials Project", "solid Ca₂(Se₂O₅)(SeO₃) from the Materials Project"]}, "unpaired_electrons": {"+1": 0, "0": 1, "-1": 0}}, "structure": {"origin_choice": 2, "cell": {"a": 5.055, "c": 11.631}, "sites": [["Ca", "4a", 0, 0.25, 0.125], ["Se", "4b", 0, 0.25, 0.625], ["O", "16f", 0.1319, 0.009, 0.7014]], "relaxed_in": "r²SCAN", "starting_structure": "a calculated one from the Materials Project"}, "ground_state": {"method": "r²SCAN", "program": "our DFT code", "energy_above_hull_meV_per_atom": 0, "magnetic_order": "none"}, "notes_on_the_results": {"notes": ["Aligned by the mean electrostatic potential, HSE06's valence-band top lies 0.84 eV below r²SCAN's, and its conduction-band bottom 0.50 eV above r²SCAN's, whose gap is 4.44 eV with the supercell's settings. Unless it is said below, a deep level stays put while those edges move, so its depth changes by that edge's shift.", "The level (+1/0) isn't settled, since if the localised hole comes out too deep, it comes out too near the valence band. The crossing (+1/−1) doesn't depend on that, and lies 2.63 eV above the valence-band top. At the level (0/−1) the hole is localised on and around one Se (one with 3 O neighbours). Its energy is taken from the orbital that it empties, in the distorted cell with that orbital filled, since r²SCAN would spread it out, and moves with the valence-band top from r²SCAN to HSE06. In our tests holes that spread this far over their neighbours came out 0.2 to 0.3 eV too deep in a cell of the usual size.", "At a charge of +1, it has 1 Se at 1.82 Å and 2 Ca at 2.61 to 2.71 Å, where O had 1 Se at 1.65 Å and 2 Ca at 2.44 to 2.50 Å. At a charge of −1, it has 2 Ca at 2.13 to 2.17 Å, 2 O at 2.44 to 2.57 Å and 1 Se at 2.47 Å, where O had 1 Se at 1.65 Å and 2 Ca at 2.44 to 2.50 Å, and lies 0.8 Å off the site. At a charge of 0 the defect has the localised hole. 32% of its orbital is on one Se, with 47% in all on three O and 13% on one F nearby. The Se's 3 bonds to O, of 1.73 Å, shorten by 0.06 Å.", "By these energies the crystal can't form from O₂ at 1000 K and 1 bar (−1.10 eV for O), so the growth that needs the least of that gas is taken, whether or not it is the best.", "The following capture's numbers are only for information, and aren't settled, since the carrier is loosely trapped, and in GaN such a one's emission came out 0.8 eV too low. At a charge of 0 the defect can capture an electron from the conduction-band bottom, which frees 2.61 eV. The atoms then move, by 2.1 amu^½ Å in mass-weighted distance, and give 1.28 eV to phonons, so the emission peaks at 1.34 eV. Of that relaxation, 0.42 eV is the correction for the cell's size, mostly for the ions' polarisation beyond it. The motion and its forces are only those within the cell. By the forces that set off that motion, the phonons' mean energy is 77 meV, and so the Huang–Rhys factor is 17. That makes the band 0.74 eV wide at half its height in the cold, and 0.78 eV at 300 K. The two states' parabolas cross 0.35 eV up, which is the classical barrier to capture without light. Any error in HSE06's gap passes into these energies.", "By this method a hole also traps itself in the perfect crystal, by 0.82 eV, so no more than the rest of its depth binds it to the defect.", "These numbers aren't settled, and are only for information. Counted from the valence-band top, the runs put the level (+1/0) at 2.09 eV.", "With the Fermi level less than 0.92 eV above the valence-band top, or less than 1.45 eV below the conduction-band bottom, its energy is below zero, so it would form until it had pushed the Fermi level back.", "Only the nearest neighbours are listed, so longer bonds may be left out. HSE06 often makes so wide a gap too narrow, by a few tenths of an eV or, in the widest, by over 2 eV, so levels may lie further from one edge or both than is given, and one just inside the true gap may be missed. The edges' error also passes into the formation energies of charged states, and of those with a shallow or localised carrier.", "Another form of this crystal is 1 meV per atom lower, so this one may be unstable to a distortion that this supercell can't hold."]}, "run_times": {"this_property": ["Our DFT code, r²SCAN single point (12 atoms, 75 k-points): 6 s on 4 vCPUs (AMD EPYC).", "Our DFT code, HSE06 single point with band energies (12 atoms, 32 k-points, bands at 1 k-point): 21 s on 16 vCPUs (AMD EPYC).", "Our DFT code, r²SCAN single point with band energies (12 atoms, 128 k-points, bands at 4 k-points): 9 s on 4 vCPUs (AMD EPYC).", "Our DFT code, r²SCAN DFPT Γ-point phonons, permittivity and Born charges with their ground state (12 atoms, 75 k-points, further k-points of its own for the field's response): 24 s on 16 vCPUs (Intel Xeon).", "pydefect, finite-size charge corrections, 14 runs: 2 to 3 s each on 4 vCPUs (Intel Xeon), summing to 31 s.", "Its runs, timed or not, include those on the perfect crystal, and any on an element, but not those behind its hull of competing phases."]}}